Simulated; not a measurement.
{"formula": "Pb2SiSe4", "space_group": "P2_1/c", "property": "electric field gradients and quadrupole couplings", "method": {"name": "r²SCAN+rVV10", "program": "dft", "known_error": "In our tests on 74 crystals, 83 quadrupole couplings of various elements lay typically 10% from the measured ones, and within 25% four times in five, though small ones can be far off."}, "notes": ["The gradients are for atoms at rest. Vzz is the tensor's principal value of largest size. A site's number counts its element's sites in the structure's order.", "Spin–orbit coupling is left out, which can move the gradients at and beside Pb. In our tests it moved some heavy elements' by next to nothing, and Bi's in Bi₂Se₃ by over half.", "We haven't compared a gradient at Pb1 and Pb2 with measurement, so the known error doesn't cover it.", "The remaining notes are on the crystal's structure and ground state.", "Without spin–orbit coupling, the gap in r²SCAN+rVV10 of a compound of Pb, Bi or Po can be far wider than the real one, as it is in PbTe and Bi₂Te₃.", "With spin–orbit coupling a gap in r²SCAN+rVV10 is usually too narrow, so it needn't be nearer the real one than the gap without."], "caution": "Some of these results are doubtful; see the notes after them.", "structure": {"cell": {"a": 8.557, "b": 7.135, "c": 13.696, "beta": 108.06}, "sites": [["Pb", "4e", 0.0552, 0.1541, 0.3718], ["Pb", "4e", 0.4422, 0.6469, 0.1347], ["Si", "4e", 0.2023, 0.2422, 0.1438], ["Se", "4e", 0.0701, 0.7386, 0.9457], ["Se", "4e", 0.2543, 0.527, 0.7364], ["Se", "4e", 0.2704, 0.0246, 0.7635], ["Se", "4e", 0.3686, 0.2331, 0.5422]], "relaxed_in": "r²SCAN+rVV10", "starting_structure": "a measured one from the Crystallography Open Database"}, "values": {"sites": {"Pb1": {"Vzz_1e21_V_per_m2": -4.34, "asymmetry": 0.95, "Vzz_axis": "at 66° to its shortest bond (to Se)"}, "Pb2": {"Vzz_1e21_V_per_m2": -11.0, "asymmetry": 0.49, "Vzz_axis": "at 45° to its shortest bond (to Se)"}, "Si": {"Vzz_1e21_V_per_m2": -0.39, "asymmetry": 0.77}, "Se1": {"Vzz_1e21_V_per_m2": 19.8, "asymmetry": 0.31}, "Se2": {"Vzz_1e21_V_per_m2": 16.1, "asymmetry": 0.51}, "Se3": {"Vzz_1e21_V_per_m2": 15.2, "asymmetry": 0.56}, "Se4": {"Vzz_1e21_V_per_m2": 19.8, "asymmetry": 0.23}}}, "ground_state": {"method": "r²SCAN+rVV10", "program": "dft", "energy_above_hull_meV_per_atom": 0, "magnetic_order": "none"}, "notes_on_the_results": {"notes": ["By Löwdin's projections, Pb1's p orbital along the axis of Vzz holds 0.53 electrons, and the two across it 0.52 each on average; Pb2's p orbital along the axis of Vzz holds 0.56 electrons, and the two across it 0.51 each on average. These counts move charge from anions to cations, so they compare only between sites with like neighbours, and to about 0.03 electron. In our tests an imbalance of under 0.2 electron followed the gradient poorly.", "Where the asymmetry is near 1, Vzz's sign and axis say little.", "The remaining notes are on the crystal's structure and ground state.", "The ground state's band edges weren't searched for again with spin–orbit coupling, so its gap with that may be too wide."]}, "run_times": {"this_property": ["r²SCAN+rVV10 single point with electric field gradients (28 atoms, 48 k-points): 31 s on 16 vCPUs (AMD EPYC).", "r²SCAN+rVV10 single point (28 atoms, 48 k-points): 42 s on 16 vCPUs (AMD EPYC).", "Together these used 19 vCPU-minutes."]}}